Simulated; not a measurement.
{"formula": "Sc2MgO", "space_group": "R-3m", "property": "plasma frequency and Fermi velocity", "method": {"name": "r²SCAN", "program": "The DFT code and BoltzTraP2 26.3.1", "known_error": "In our tests on 28 metals, its plasma frequencies missed the measured ones by 13% in the median and were mostly too high, most of all in the magnets Fe and FeSn, at 1.7 and 2.6 times the measured."}, "notes": ["BoltzTraP2 interpolated the bands from 776 irreducible k-points. The sums over the Fermi surface are at 300 K, without spin–orbit coupling. The plasma frequency is Drude's, unscreened. All electrons are taken to have one mean free path λ, which isn't calculated. Correlations that make electrons heavier are left out."], "values": {"plasma_frequency_eV": 3.1, "rms_fermi_velocity_1e5_m_per_s": 3.1, "resistivity_times_mean_free_path_1e-16_ohm_m2": 17.6, "lowest_plasma_frequency_eV": 2.66, "highest_plasma_frequency_eV": 3.29, "resistivity_times_mean_free_path_along_best_axis_1e-16_ohm_m2": 16.2, "resistivity_times_mean_free_path_along_worst_axis_1e-16_ohm_m2": 21.3}, "structure": {"cell": {"a": 3.229, "c": 22.915}, "sites": [["Sc", "6c", 0, 0, 0.2194], ["Mg", "3a", 0, 0, 0], ["O", "3b", 0, 0, 0.5]], "relaxed_in": "r²SCAN", "starting_structure": "a calculated one from the Alexandria database"}, "ground_state": {"method": "r²SCAN", "program": "dft", "energy_above_hull_meV_per_atom": 60, "magnetic_order": "none"}, "notes_on_the_results": {"notes": ["The plasma frequency is 3.29 eV in the ab plane and 2.66 along c, with a root mean square of 3.10.", "The resistivity times λ is 16.2 × 10⁻¹⁶ Ω m² in the ab plane and 21.3 along c, with a harmonic mean of 17.6."]}, "run_times": {"this_property": ["r²SCAN single point with band energies, 5 runs (4 atoms, 722 k-points): from 6 s (bands at 112 k-points) to 16 s (bands at 776 k-points) on 4 vCPUs (AMD EPYC), summing to 51 s.", "BoltzTraP2, band interpolation and Boltzmann transport, 3 runs (4 atoms, 3 bands): from 3 s (112 irreducible k-points) to 5 s (776 irreducible k-points) on 4 vCPUs (AMD EPYC), summing to 11 s.", "Together these used 4.1 vCPU-minutes."]}}